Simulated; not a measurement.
{"formula": "Ti2VO3(PO4)", "space_group": "P1", "property": "magnetic ground state among collinear orders", "method": {"name": "r²SCAN+U (U = 1.4 eV on Ti and 1 eV on V)", "program": "dft", "known_error": "On oxides and halides with a U in our tests, it told rightly whether a magnet has a net moment or is an antiferromagnet in 158 of 184, missed measured ordered moments by 0.3 μB on average, and gave an order to 10 of 11 that really have none. Its competing phases and elements may have used any of our builds. Put on one zero, their energies agreed within 0.13 meV per atom in nine of ten, but about one magnetic run in fifty ended in another state."}, "notes": ["The moments are spins alone, and a site's is that within a sphere whose radius is about 0.4 of its atom's shortest bond.", "A label such as Ti2 counts that element's sites, in the structure's order.", "In our tests on oxides, the gap in r²SCAN with a U missed measured ones by 0.5 eV on average, and was about as often too wide as too narrow.", "With a U, an order of the d orbitals can distort a crystal far more than it really does."], "caution": "Some of these results are doubtful; see the notes after them.", "values": {"magnetic_order": "antiferromagnetic", "kind_of_order_is_decided_in_this_method": true, "net_moment_μB_per_formula_unit": 0.0, "site_moments_μB": {"Ti2": [0.7, -0.7], "V": [2.16, -2.16]}, "list_of_orders": [{"order": "the ground state's order (spins opposed in all of the Ti2–V pairs at 3.25 Å, none at 3.33 Å, none at 3.41 Å and none of the Ti2–Ti2 pairs at 4.87 Å)", "energy_meV_per_magnetic_atom": -1.4}, {"order": "spins opposed in all of the Ti2–V pairs at 3.25 Å, none at 3.33 Å, none at 3.41 Å and all of the Ti2–Ti2 pairs at 4.87 Å", "energy_meV_per_magnetic_atom": -0.6}, {"order": "parallel spins", "energy_meV_per_magnetic_atom": 0}]}, "structure": {"cell": {"a": 4.878, "b": 5.327, "c": 5.385, "alpha": 106.62, "beta": 97.4, "gamma": 97.36}, "sites": [["Ti", "1a", 0, 0, 0], ["Ti", "1a", 0.392, 0.568, 0.9552], ["V", "1a", 0.4057, 0.9381, 0.572], ["P", "1a", 0.8146, 0.476, 0.4774], ["O", "1a", 0.0729, 0.675, 0.6699], ["O", "1a", 0.2, 0.8309, 0.1857], ["O", "1a", 0.214, 0.2047, 0.8417], ["O", "1a", 0.6297, 0.6276, 0.3385], ["O", "1a", 0.6302, 0.8616, 0.8862], ["O", "1a", 0.6463, 0.3296, 0.6298], ["O", "1a", 0.9483, 0.289, 0.2767]], "relaxed_in": "r²SCAN+U (U = 1.4 eV on Ti and 1 eV on V)", "starting_structure": "a calculated one from the Open Quantum Materials Database"}, "ground_state": {"method": "r²SCAN+U", "program": "dft", "energy_above_hull_meV_per_atom": 57}, "notes_on_the_results": {"notes": ["By their coarse meshes of k-points, the list's energies can be several meV off.", "The crystal's relaxation began in space group Cm with 11 atoms in the primitive cell, and didn't keep that symmetry.", "Spins are opposed in all of the Ti2–V pairs at 3.24 Å and in none at 3.33 Å. The spins form (0 1 −1) layers 1.1 to 3.2 Å apart, two up and two down.", "This is the lowest state found from 21 collinear starts. The list's distances and energies, per magnetic atom, are from rougher runs with fewer k-points, on the structure relaxed from parallel spins. With the two compared states relaxed and with the full k-points, this state lies 1.9 meV per magnetic atom below parallel spins. The list leaves out further states, from +1.8 up. The atoms that count as magnetic here are half of the Ti and all of the V.", "The electrons with a U may settle in several states, and this is the lowest that a search found in this cell. The orbitals with a U have less symmetry than the starting structure, and the atoms were free to follow."]}}